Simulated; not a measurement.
{"material": "amorphous Nd₂O₃ on 3C-SiC", "family": "amorphous insulators on silicon, germanium and other cubic channels", "design": {"channel": "3C-SiC", "host": "Nd", "guest": null, "share": 0.4, "nitrogen": 0}, "what": "one periodic stack of amorphous Nd₂O₃ and 3C-SiC(001), with two interfaces", "formula": "Nd30C60O65Si70", "method": "A stack is periodic, with two abrupt interfaces on 3C-SiC(001), and has no native oxide, interlayer, hydrogen or fixed charge. Both of the channel's faces end in Si. The insulator has just enough extra anions to take the electrons of the faces' cut bonds. The insulator was melted and quenched between the faces by the learned potential PET-MAD, with every mass set to 25 u, under restraints that keep the channel whole, its back bonds free of anions, the anions apart and the film unpolarised. Then r²SCAN relaxed it for up to about eight steps at one k-point, with the channel's inner planes held, and lined up the two sides by the potentials at their atoms. The insulator's edges are medians over 6 cells of the glass alone, which PET-MAD quenched and r²SCAN relaxed. They are from PBE0 with 1/ε∞ of exact exchange, in one snapshot of PET-MAD's zero-point and 300 K vibrations. The channel's edges are HSE06's at r²SCAN's lattice, with the valence edge raised as spin–orbit coupling raises r²SCAN's. The code is our DFT code, but for the channel's lattice and spin–orbit shift and the glass's ε∞, which are VASP's.", "check_against_measurements": {"summary": "This method failed its check, against internal photoemission from one group on 12 channels and photoemission from seven groups on silicon. Between channels, a change in the insulator's conduction edge over the channel's valence edge was 0.68 eV off (root mean square), where 0.5 was allowed and predicting no change gives 0.70. A change of insulator was 0.69 eV off for electrons, against 0.64, and 0.87 for holes, against 0.92. Without silica, both were about twice as far off as predicting no change. Against internal photoemission, the conduction edges of insulators other than silica lay 0.5 eV too low on silicon, on average, and 0.5 eV too high on germanium. Barriers for holes were 0.7 eV too high on average, and Al₂O₃'s and HfO₂'s on silicon 0.9 to 2.3 eV too high. Nine of the alloy channels weren't compared, SiGe among them. The channel's gap, which the barrier for electrons subtracts, is unchecked, as are the density, the permittivity and the bonds.", "properties": {}}, "known_limit": "Where our DFT code holds a lanthanide's 4f shell in the core, it uses pslibrary's PAW files with an added f projector. That projector was set by agreement with VASP, so a repeat in VASP isn't wholly independent.", "caveats": ["The potential feels no long-range field, and it sets where the ions near the interface end up, and so the interface's dipole. Melting eight pairs again in r²SCAN moved their mean barriers by up to 0.7 eV, and the standard errors leave that out.", "A stack has a gap if r²SCAN gives it over 0.3 eV at its one k-point. The others are averaged in, and the mean is unsound if they are the majority.", "The learned potential treated Nd as La. DFT has Nd with its 4f shell in the core, so the edges leave out any 4f levels.", "By our own rule, a cell is partly crystallised if its cations' strongest Bragg peak is over half a perfect crystal's. Glassy ones have 0.15 to 0.4 of it, and some lie between.", "The hybrid's gaps of these glasses can miss those of real films by about 2 eV either way. Silica's is 9.9 eV against a measured 8.9 (Afanas'ev and Stesmans, 2000)."], "caution": "Some of these results are doubtful; see the notes after them.", "this_stack": {"electron_barrier_ev": 2.817, "hole_barrier_ev": -0.085, "r2scan_gap_at_one_k_point_ev": 1.84}, "mean_of_all_stacks": {"electron_barrier_ev": 2.502, "hole_barrier_ev": 0.229, "percent_with_a_gap": 100.0}, "partly_crystallised": false, "strongest_bragg_peak_of_the_cations": 0.47, "mean_atom_of_the_channel_faces": {"bonds_to_insulator_anions": 2.0, "bonds_to_insulator_cations": 0.0, "bonds_along_the_face": 0.0, "share_with_under_four_bonds": 0.0}, "largest_force_left_ev_angstrom": 0.217, "quench_ps": 13.8, "structure_from_learned_potential": {"lattice_angstrom": [[8.708, 4.354, 0.0], [-4.354, 8.708, 0.0], [0.0, 0.0, 31.737]], "sites_fractional": [["Si", 0.033, 0.0132, 0.4185], ["Si", 0.3194, 0.1051, 0.4075], ["Si", 0.1821, 0.3926, 0.407], ["Si", 0.4628, 0.4983, 0.4182], ["Si", 0.3866, 0.7958, 0.4072], ["Si", 0.671, 0.8936, 0.4157], ["Si", 0.6016, 0.2028, 0.41], ["Si", 0.8945, 0.2994, 0.4087], ["Si", 0.8232, 0.609, 0.4156], ["Si", 0.1109, 0.7049, 0.4068], ["C", 0.2494, 0.2487, 0.3753], ["C", 0.3524, 0.9505, 0.375], ["C", 0.442, 0.643, 0.3779], ["C", 0.5459, 0.3575, 0.3808], ["C", 0.6495, 0.0477, 0.3789], ["C", 0.7483, 0.751, 0.3816], ["C", 0.8485, 0.4547, 0.3785], ["C", 0.9541, 0.1464, 0.3798], ["C", 0.0532, 0.8598, 0.379], ["C", 0.1479, 0.549, 0.3751], ["Si", 0.0991, 0.1976, 0.342], ["Si", 0.1999, 0.9027, 0.3418], ["Si", 0.2987, 0.5975, 0.3414], ["Si", 0.4009, 0.3027, 0.3425], ["Si", 0.5026, 0.9996, 0.3418], ["Si", 0.5992, 0.6964, 0.3444], ["Si", 0.6968, 0.4045, 0.3441], ["Si", 0.8018, 0.0962, 0.344], ["Si", 0.8987, 0.8043, 0.3446], ["Si", 0.9968, 0.5004, 0.3417], ["C", 0.15, 0.05, 0.3087], ["C", 0.45, 0.15, 0.3087], ["C", 0.35, 0.45, 0.3087], ["C", 0.65, 0.55, 0.3087], ["C", 0.55, 0.85, 0.3087], ["C", 0.85, 0.95, 0.3087], ["C", 0.75, 0.25, 0.3087], ["C", 0.05, 0.35, 0.3087], ["C", 0.95, 0.65, 0.3087], ["C", 0.25, 0.75, 0.3087], ["Si", 0.0, 0.0, 0.2744], ["Si", 0.3, 0.1, 0.2744], ["Si", 0.2, 0.4, 0.2744], ["Si", 0.5, 0.5, 0.2744], ["Si", 0.4, 0.8, 0.2744], ["Si", 0.7, 0.9, 0.2744], ["Si", 0.6, 0.2, 0.2744], ["Si", 0.9, 0.3, 0.2744], ["Si", 0.8, 0.6, 0.2744], ["Si", 0.1, 0.7, 0.2744], ["C", 0.25, 0.25, 0.2401], ["C", 0.35, 0.95, 0.2401], ["C", 0.45, 0.65, 0.2401], ["C", 0.55, 0.35, 0.2401], ["C", 0.65, 0.05, 0.2401], ["C", 0.75, 0.75, 0.2401], ["C", 0.85, 0.45, 0.2401], ["C", 0.95, 0.15, 0.2401], ["C", 0.05, 0.85, 0.2401], ["C", 0.15, 0.55, 0.2401], ["Si", 0.1, 0.2, 0.2058], ["Si", 0.2, 0.9, 0.2058], ["Si", 0.3, 0.6, 0.2058], ["Si", 0.4, 0.3, 0.2058], ["Si", 0.5, 1.0, 0.2058], ["Si", 0.6, 0.7, 0.2058], ["Si", 0.7, 0.4, 0.2058], ["Si", 0.8, 0.1, 0.2058], ["Si", 0.9, 0.8, 0.2058], ["Si", 1.0, 0.5, 0.2058], ["C", 0.15, 0.05, 0.1715], ["C", 0.45, 0.15, 0.1715], ["C", 0.35, 0.45, 0.1715], ["C", 0.65, 0.55, 0.1715], ["C", 0.55, 0.85, 0.1715], ["C", 0.85, 0.95, 0.1715], ["C", 0.75, 0.25, 0.1715], ["C", 0.05, 0.35, 0.1715], ["C", 0.95, 0.65, 0.1715], ["C", 0.25, 0.75, 0.1715], ["Si", 0.0, 0.0, 0.1372], ["Si", 0.3, 0.1, 0.1372], ["Si", 0.2, 0.4, 0.1372], ["Si", 0.5, 0.5, 0.1372], ["Si", 0.4, 0.8, 0.1372], ["Si", 0.7, 0.9, 0.1372], ["Si", 0.6, 0.2, 0.1372], ["Si", 0.9, 0.3, 0.1372], ["Si", 0.8, 0.6, 0.1372], ["Si", 0.1, 0.7, 0.1372], ["C", 0.25, 0.25, 0.1029], ["C", 0.35, 0.95, 0.1029], ["C", 0.45, 0.65, 0.1029], ["C", 0.55, 0.35, 0.1029], ["C", 0.65, 0.05, 0.1029], ["C", 0.75, 0.75, 0.1029], ["C", 0.85, 0.45, 0.1029], ["C", 0.95, 0.15, 0.1029], ["C", 0.05, 0.85, 0.1029], ["C", 0.15, 0.55, 0.1029], ["Si", 0.1014, 0.1939, 0.0709], ["Si", 0.1965, 0.8951, 0.0679], ["Si", 0.2992, 0.5991, 0.0691], ["Si", 0.4013, 0.2987, 0.0713], ["Si", 0.502, 0.999, 0.0693], ["Si", 0.6045, 0.7033, 0.0673], ["Si", 0.7001, 0.4038, 0.0702], ["Si", 0.8004, 0.0974, 0.0688], ["Si", 0.8996, 0.7992, 0.0649], ["Si", 0.0002, 0.4996, 0.0691], ["C", 0.1482, 0.0469, 0.0346], ["C", 0.4504, 0.1517, 0.0368], ["C", 0.3548, 0.4459, 0.0367], ["C", 0.6549, 0.5509, 0.0329], ["C", 0.5547, 0.8556, 0.0313], ["C", 0.8501, 0.9541, 0.0288], ["C", 0.7485, 0.2536, 0.0374], ["C", 0.055, 0.3431, 0.0381], ["C", 0.9495, 0.642, 0.0295], ["C", 0.2448, 0.7434, 0.0307], ["Si", 0.002, 0.0198, 0.9954], ["Si", 0.3032, 0.0941, 0.0053], ["Si", 0.2108, 0.3751, 0.0065], ["Si", 0.5, 0.5017, 0.0035], ["Si", 0.4004, 0.7998, 0.0019], ["Si", 0.6921, 0.9352, 0.9923], ["Si", 0.5952, 0.2179, 0.005], ["Si", 0.9035, 0.2946, 0.0074], ["Si", 0.8036, 0.5731, 0.9938], ["Si", 0.1053, 0.6598, 0.9941], ["Nd", 0.3826, 0.4026, 0.5246], ["O", 0.6188, 0.9879, 0.7542], ["O", 0.458, 0.1533, 0.4352], ["O", 0.1922, 0.0575, 0.4369], ["O", 0.3991, 0.8656, 0.5343], ["O", 0.5491, 0.3585, 0.9779], ["Nd", 0.1889, 0.9643, 0.6423], ["Nd", 0.8369, 0.0552, 0.62], ["O", 0.8919, 0.3753, 0.7507], ["O", 0.2911, 0.1481, 0.6034], ["O", 0.4812, 0.443, 0.8886], ["O", 0.7512, 0.2478, 0.4361], ["O", 0.6326, 0.1873, 0.6268], ["O", 0.0934, 0.6919, 0.5306], ["O", 0.5881, 0.3649, 0.7193], ["Nd", 0.2649, 0.0093, 0.9002], ["O", 0.0216, 0.1526, 0.6551], ["O", 0.7455, 0.0947, 0.8369], ["Nd", 0.4368, 0.2993, 0.6625], ["Nd", 0.7097, 0.2077, 0.7629], ["Nd", 0.9646, 0.7115, 0.5987], ["O", 0.7641, 0.5743, 0.4608], ["O", 0.1852, 0.199, 0.7936], ["Nd", 0.7799, 0.4968, 0.6913], ["O", 0.055, 0.9532, 0.9526], ["Nd", 0.5524, 0.6536, 0.9016], ["O", 0.3853, 0.8153, 0.8768], ["O", 0.5184, 0.8378, 0.4353], ["O", 0.1599, 0.2496, 0.8823], ["O", 0.4151, 0.7939, 0.7837], ["Nd", 0.5718, 0.9218, 0.8258], ["Nd", 0.6181, 0.7272, 0.5085], ["O", 0.9675, 0.514, 0.645], ["O", 0.6146, 0.5074, 0.6399], ["O", 0.7311, 0.6494, 0.7473], ["Nd", 0.9101, 0.8066, 0.9019], ["Nd", 0.4286, 0.9053, 0.7155], ["O", 0.0226, 0.681, 0.7686], ["O", 0.8247, 0.5786, 0.5521], ["Nd", 0.1586, 0.6154, 0.6979], ["O", 0.8699, 0.4226, 0.9766], ["Nd", 0.2041, 0.7338, 0.8172], ["O", 0.1525, 0.869, 0.7115], ["O", 0.2158, 0.386, 0.6849], ["O", 0.7609, 0.6202, 0.9473], ["Nd", 0.5, 0.5606, 0.7602], ["Nd", 0.9927, 0.1403, 0.8313], ["Nd", 0.1195, 0.3302, 0.6075], ["Nd", 0.9835, 0.5104, 0.5039], ["O", 0.2472, 0.7525, 0.4353], ["Nd", 0.1704, 0.8986, 0.5181], ["O", 0.732, 0.9183, 0.4614], ["O", 0.8794, 0.8461, 0.659], ["O", 0.7179, 0.7313, 0.8529], ["O", 0.3103, 0.4318, 0.4372], ["Nd", 0.7903, 0.1012, 0.5092], ["O", 0.8772, 0.2337, 0.5659], ["Nd", 0.4262, 0.6543, 0.6181], ["O", 0.6049, 0.3637, 0.8113], ["O", 0.2564, 0.2355, 0.9785], ["O", 0.4498, 0.6488, 0.9771], ["O", 0.7156, 0.8709, 0.9469], ["O", 0.353, 0.9515, 0.9769], ["O", 0.5705, 0.2392, 0.5332], ["Nd", 0.1128, 0.21, 0.7246], ["O", 0.9805, 0.6576, 0.435], ["O", 0.9285, 0.0743, 0.7598], ["O", 0.1504, 0.3776, 0.5336], ["O", 0.2973, 0.5237, 0.7982], ["O", 0.0389, 0.3494, 0.4348], ["O", 0.0845, 0.93, 0.8588], ["O", 0.3272, 0.1135, 0.6989], ["O", 0.3439, 0.4289, 0.6013], ["O", 0.0436, 0.9409, 0.5791], ["Nd", 0.6516, 0.2689, 0.8785], ["Nd", 0.9037, 0.8596, 0.7315], ["O", 0.452, 0.1134, 0.8634], ["O", 0.7162, 0.9431, 0.5567], ["O", 0.6373, 0.0911, 0.9749], ["Nd", 0.3386, 0.3198, 0.8341], ["Nd", 0.4893, 0.0404, 0.5787], ["Nd", 0.0369, 0.4411, 0.9073], ["O", 0.9756, 0.0002, 0.4656], ["O", 0.0585, 0.6933, 0.947], ["O", 0.439, 0.8925, 0.6383], ["O", 0.3962, 0.6485, 0.6994], ["Nd", 0.8607, 0.5458, 0.8053], ["O", 0.8757, 0.3554, 0.8626], ["O", 0.527, 0.5712, 0.5523], ["O", 0.1696, 0.5043, 0.9771], ["Nd", 0.6921, 0.3936, 0.5801], ["O", 0.1878, 0.7131, 0.6308], ["O", 0.9458, 0.1697, 0.9768], ["O", 0.5074, 0.5463, 0.4641], ["O", 0.0239, 0.6171, 0.8608]]}, "structure_after_r2scan": {"lattice_angstrom": [[8.708, 4.354, 0.0], [-4.354, 8.708, 0.0], [0.0, 0.0, 31.737]], "sites_fractional": [["Si", 0.0312, 0.017, 0.4203], ["Si", 0.3187, 0.1047, 0.408], ["Si", 0.1845, 0.3943, 0.408], ["Si", 0.4661, 0.5032, 0.4187], ["Si", 0.3867, 0.7968, 0.4069], ["Si", 0.674, 0.8932, 0.4162], ["Si", 0.6024, 0.2027, 0.4098], ["Si", 0.8959, 0.3012, 0.4099], ["Si", 0.8238, 0.6024, 0.4182], ["Si", 0.1104, 0.7063, 0.4071], ["C", 0.2497, 0.2495, 0.3757], ["C", 0.3521, 0.9516, 0.3747], ["C", 0.4429, 0.6445, 0.3773], ["C", 0.5472, 0.3586, 0.3808], ["C", 0.6505, 0.0471, 0.3787], ["C", 0.7483, 0.7481, 0.3826], ["C", 0.8498, 0.454, 0.3784], ["C", 0.9545, 0.1481, 0.38], ["C", 0.0524, 0.8615, 0.3795], ["C", 0.1484, 0.5495, 0.3753], ["Si", 0.0995, 0.198, 0.3428], ["Si", 0.1991, 0.9036, 0.3425], ["Si", 0.2989, 0.5976, 0.3418], ["Si", 0.4013, 0.3034, 0.3433], ["Si", 0.503, 0.9995, 0.3422], ["Si", 0.5999, 0.6965, 0.3451], ["Si", 0.6982, 0.4046, 0.3446], ["Si", 0.8026, 0.0967, 0.3446], ["Si", 0.8985, 0.8036, 0.3457], ["Si", 0.9972, 0.5004, 0.3424], ["C", 0.15, 0.05, 0.3087], ["C", 0.45, 0.15, 0.3087], ["C", 0.35, 0.45, 0.3087], ["C", 0.65, 0.55, 0.3087], ["C", 0.55, 0.85, 0.3087], ["C", 0.85, 0.95, 0.3087], ["C", 0.75, 0.25, 0.3087], ["C", 0.05, 0.35, 0.3087], ["C", 0.95, 0.65, 0.3087], ["C", 0.25, 0.75, 0.3087], ["Si", 0.0, 0.0, 0.2744], ["Si", 0.3, 0.1, 0.2744], ["Si", 0.2, 0.4, 0.2744], ["Si", 0.5, 0.5, 0.2744], ["Si", 0.4, 0.8, 0.2744], ["Si", 0.7, 0.9, 0.2744], ["Si", 0.6, 0.2, 0.2744], ["Si", 0.9, 0.3, 0.2744], ["Si", 0.8, 0.6, 0.2744], ["Si", 0.1, 0.7, 0.2744], ["C", 0.25, 0.25, 0.2401], ["C", 0.35, 0.95, 0.2401], ["C", 0.45, 0.65, 0.2401], ["C", 0.55, 0.35, 0.2401], ["C", 0.65, 0.05, 0.2401], ["C", 0.75, 0.75, 0.2401], ["C", 0.85, 0.45, 0.2401], ["C", 0.95, 0.15, 0.2401], ["C", 0.05, 0.85, 0.2401], ["C", 0.15, 0.55, 0.2401], ["Si", 0.1, 0.2, 0.2058], ["Si", 0.2, 0.9, 0.2058], ["Si", 0.3, 0.6, 0.2058], ["Si", 0.4, 0.3, 0.2058], ["Si", 0.5, 1.0, 0.2058], ["Si", 0.6, 0.7, 0.2058], ["Si", 0.7, 0.4, 0.2058], ["Si", 0.8, 0.1, 0.2058], ["Si", 0.9, 0.8, 0.2058], ["Si", 1.0, 0.5, 0.2058], ["C", 0.15, 0.05, 0.1715], ["C", 0.45, 0.15, 0.1715], ["C", 0.35, 0.45, 0.1715], ["C", 0.65, 0.55, 0.1715], ["C", 0.55, 0.85, 0.1715], ["C", 0.85, 0.95, 0.1715], ["C", 0.75, 0.25, 0.1715], ["C", 0.05, 0.35, 0.1715], ["C", 0.95, 0.65, 0.1715], ["C", 0.25, 0.75, 0.1715], ["Si", 0.0, 0.0, 0.1372], ["Si", 0.3, 0.1, 0.1372], ["Si", 0.2, 0.4, 0.1372], ["Si", 0.5, 0.5, 0.1372], ["Si", 0.4, 0.8, 0.1372], ["Si", 0.7, 0.9, 0.1372], ["Si", 0.6, 0.2, 0.1372], ["Si", 0.9, 0.3, 0.1372], ["Si", 0.8, 0.6, 0.1372], ["Si", 0.1, 0.7, 0.1372], ["C", 0.25, 0.25, 0.1029], ["C", 0.35, 0.95, 0.1029], ["C", 0.45, 0.65, 0.1029], ["C", 0.55, 0.35, 0.1029], ["C", 0.65, 0.05, 0.1029], ["C", 0.75, 0.75, 0.1029], ["C", 0.85, 0.45, 0.1029], ["C", 0.95, 0.15, 0.1029], ["C", 0.05, 0.85, 0.1029], ["C", 0.15, 0.55, 0.1029], ["Si", 0.1012, 0.1951, 0.0702], ["Si", 0.1962, 0.8956, 0.0673], ["Si", 0.2986, 0.5993, 0.068], ["Si", 0.4009, 0.3, 0.0704], ["Si", 0.5021, 0.9994, 0.0686], ["Si", 0.6039, 0.7031, 0.0667], ["Si", 0.6997, 0.404, 0.0696], ["Si", 0.8008, 0.0982, 0.0681], ["Si", 0.8995, 0.799, 0.0646], ["Si", 0.9997, 0.4996, 0.0684], ["C", 0.1488, 0.048, 0.0344], ["C", 0.4502, 0.1524, 0.0364], ["C", 0.3537, 0.4469, 0.0355], ["C", 0.6527, 0.5503, 0.0329], ["C", 0.5541, 0.8556, 0.031], ["C", 0.8517, 0.9543, 0.0292], ["C", 0.7489, 0.2546, 0.0369], ["C", 0.055, 0.3439, 0.0374], ["C", 0.9468, 0.6417, 0.0297], ["C", 0.243, 0.7442, 0.0302], ["Si", 0.0036, 0.02, 0.9947], ["Si", 0.3031, 0.0948, 0.0044], ["Si", 0.2091, 0.3775, 0.0045], ["Si", 0.5001, 0.5029, 0.0015], ["Si", 0.399, 0.8013, 0.0012], ["Si", 0.6961, 0.9342, 0.992], ["Si", 0.5956, 0.2173, 0.0042], ["Si", 0.9033, 0.2963, 0.006], ["Si", 0.7992, 0.5739, 0.9928], ["Si", 0.0988, 0.6613, 0.993], ["Nd", 0.3993, 0.421, 0.5252], ["O", 0.5917, 0.0287, 0.7545], ["O", 0.4591, 0.1527, 0.4346], ["O", 0.1918, 0.0572, 0.4372], ["O", 0.3924, 0.8909, 0.5303], ["O", 0.5485, 0.3573, 0.9772], ["Nd", 0.1886, 0.9675, 0.6406], ["Nd", 0.84, 0.0589, 0.6193], ["O", 0.8806, 0.4073, 0.7539], ["O", 0.2522, 0.1159, 0.5813], ["O", 0.4885, 0.4756, 0.8868], ["O", 0.7511, 0.2456, 0.4358], ["O", 0.629, 0.1957, 0.6256], ["O", 0.0885, 0.7219, 0.5318], ["O", 0.5888, 0.3902, 0.7212], ["Nd", 0.2642, 0.0348, 0.8982], ["O", 0.0285, 0.1605, 0.6513], ["O", 0.7456, 0.1207, 0.8335], ["Nd", 0.4511, 0.3224, 0.6668], ["Nd", 0.7085, 0.2325, 0.7637], ["Nd", 0.9777, 0.7083, 0.6052], ["O", 0.776, 0.5508, 0.463], ["O", 0.1873, 0.2252, 0.7903], ["Nd", 0.7759, 0.5322, 0.6965], ["O", 0.0607, 0.9561, 0.9521], ["Nd", 0.5564, 0.6848, 0.9016], ["O", 0.3834, 0.8416, 0.876], ["O", 0.5179, 0.8424, 0.4345], ["O", 0.1551, 0.2781, 0.8807], ["O", 0.4139, 0.815, 0.7827], ["Nd", 0.5677, 0.9516, 0.8244], ["Nd", 0.5794, 0.7711, 0.51], ["O", 0.9762, 0.5523, 0.6621], ["O", 0.6208, 0.5141, 0.641], ["O", 0.7295, 0.6819, 0.7519], ["Nd", 0.9188, 0.8275, 0.8989], ["Nd", 0.4232, 0.9215, 0.715], ["O", 0.0339, 0.704, 0.7681], ["O", 0.8845, 0.5286, 0.5669], ["Nd", 0.165, 0.6244, 0.7018], ["O", 0.8709, 0.4251, 0.9753], ["Nd", 0.2119, 0.755, 0.818], ["O", 0.1585, 0.8931, 0.7116], ["O", 0.2369, 0.4038, 0.6917], ["O", 0.7423, 0.6167, 0.9479], ["Nd", 0.5004, 0.5845, 0.7623], ["Nd", 0.9938, 0.1698, 0.8277], ["Nd", 0.1309, 0.3143, 0.5978], ["Nd", 0.9961, 0.5335, 0.5063], ["O", 0.2488, 0.7516, 0.4341], ["Nd", 0.1571, 0.9385, 0.5263], ["O", 0.733, 0.9176, 0.4619], ["O", 0.8756, 0.8573, 0.6605], ["O", 0.7181, 0.7656, 0.8542], ["O", 0.3156, 0.4336, 0.4371], ["Nd", 0.7739, 0.1113, 0.5097], ["O", 0.8775, 0.2211, 0.564], ["Nd", 0.4323, 0.6621, 0.6226], ["O", 0.5813, 0.3766, 0.8094], ["O", 0.2562, 0.2357, 0.9776], ["O", 0.4492, 0.6523, 0.9762], ["O", 0.7282, 0.8708, 0.9472], ["O", 0.3521, 0.9531, 0.9761], ["O", 0.5733, 0.252, 0.532], ["Nd", 0.1252, 0.2186, 0.7201], ["O", 0.9801, 0.6608, 0.4352], ["O", 0.9291, 0.1, 0.757], ["O", 0.1664, 0.3939, 0.5296], ["O", 0.3001, 0.5491, 0.7996], ["O", 0.0404, 0.3531, 0.4353], ["O", 0.0805, 0.9618, 0.858], ["O", 0.324, 0.1243, 0.6879], ["O", 0.3586, 0.4088, 0.6004], ["O", 0.0196, 0.9399, 0.5849], ["Nd", 0.6459, 0.2992, 0.8734], ["Nd", 0.9222, 0.8818, 0.7307], ["O", 0.4483, 0.1385, 0.8628], ["O", 0.6884, 0.9499, 0.5534], ["O", 0.6375, 0.0881, 0.9753], ["Nd", 0.3339, 0.343, 0.833], ["Nd", 0.484, 0.0581, 0.58], ["Nd", 0.0267, 0.4621, 0.9052], ["O", 0.9718, 0.0176, 0.4673], ["O", 0.0399, 0.6946, 0.9474], ["O", 0.4346, 0.901, 0.635], ["O", 0.4108, 0.6697, 0.6995], ["Nd", 0.8682, 0.5778, 0.8044], ["O", 0.8699, 0.3821, 0.8596], ["O", 0.5362, 0.5919, 0.5547], ["O", 0.1655, 0.507, 0.9754], ["Nd", 0.6954, 0.3967, 0.5824], ["O", 0.1969, 0.7166, 0.6327], ["O", 0.9449, 0.169, 0.9766], ["O", 0.5106, 0.5606, 0.4635], ["O", 0.0267, 0.6443, 0.8608]]}, "definitions": "The barrier for holes is the channel's valence edge less the insulator's, and that for electrons is the insulator's conduction edge less the channel's. By our own rule, the glass's valence edge passes over one filled level for every 20 anions, which in oxides usually puts it 0.2 to 0.7 eV under the highest, and with nitrogen can put it further. Its conduction edge passes over up to as many empty levels that are spread over fewer than ten atoms.", "notes_on_the_results": {"caveats": ["Half or more of this design's stacks partly crystallised, so its mean barriers aren't those of a wholly amorphous insulator."]}, "run_times": ["r²SCAN and HSE06 on the channel's crystal in our DFT code (8 atoms): 9 s on 16 vCPUs (AMD EPYC).", "melt, quench and vibrations of the glass with PET-MAD, 6 runs (95 atoms): 1,860 to 2,078 s each on 4 vCPUs (AMD EPYC).", "r²SCAN relaxation of the glass in our DFT code, 6 runs (95 atoms): 143 to 691 s each on 16 vCPUs (AMD EPYC, Intel Xeon).", "levels of the glass in our DFT code, once with HSE06 and twice with dielectric-dependent PBE0, 6 runs (95 atoms): 255 to 420 s each on 16 vCPUs (AMD EPYC, Intel Xeon).", "melt and quench of the insulator on the channel with PET-MAD, 10 runs (225 atoms): 916 to 1,256 s each on 16 vCPUs (AMD EPYC).", "r²SCAN relaxation of the stack in our DFT code, 10 runs (225 atoms): 116 to 442 s each on 16 vCPUs (AMD EPYC, Intel Xeon)."]}